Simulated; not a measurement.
{"material": "amorphous SiO₂/largely crystalline HfO₂ with an oxide layer of 50% Ce and 50% Gd, at 10.9×10¹⁴ cations/cm²", "family": "thinner and thicker dipole layers between amorphous silica and largely crystalline hafnia", "design": {"dopant": "Ce", "codopant": "Gd", "share": 50, "cations": 12}, "added_cations_1e14_per_cm2": {"Ce": 5.44, "Gd": 5.44}, "method": "Learned potentials made this structure. NEP89 quenched the two films, and PET-MAD relaxed them, and then, with every mass set to 25 u, melted the middle of the stack at 5000 K, held it at 3200 K for 4.5 ps, cooled it to 1400 K in 9 ps and then to 100 K, and relaxed it. r²SCAN in VASP at 420 eV (PAW, Γ point, dipole correction) then relaxed it for up to 12 steps, towards 0.12 eV/Å. Atoms tagged 0 stayed where the potentials put them, and those tagged 2 moved as one body. A threshold shift is the vacuum step of a blank, which is the same stack with a layer of HfO₂, less this stack's. The learned potential is poor for open 4f shells, so it melted Y in place of Gd, and only the DFT relaxation tells the two apart. There Gd is trivalent, with its 4f electrons held in the core, so their levels are left out of the gap. Our DFT code has no PAW file of Eu, Gd or Yb with 4f in the core, so VASP calculated these cells. The undoped ones are our DFT code's. The blank's layer has as many cations as this one. What HSE06 adds to the blank is taken from a blank with eight. No cell was tested for whether bonds still join the silica to the hafnia.", "check_against_measurements": "At this dose the method failed its check. With La, Al and Y, mean shifts from the blank were 0.37 V off, where predicting no shift gives 0.29, though the three came out in the measured order. From the stack with no layer, which wasn't the check's zero, they were 0.20 V off. The measured values were interpolated or scaled from other doses, and the other elements and quantities are unchecked at this one. No measured shift was compared for Ce. Measured with Gd alone, in other stacks: about −0.35 V from a cap of unknown dose, though +0.11 V without the gate's silicon overlayer (Caraveo-Frescas et al., Applied Physics Letters, 2012).", "limits": "There is no silicon channel, gate metal or fixed charge, and the layer was put at the interface by hand. The potentials have no explicit long-range electrostatics. PET-MAD's energies favour large dipoles more than r²SCAN's do, so it probably exaggerates differences between layers. The slab's free faces can set its gap. The melt's height is fixed by an assumed volume for each oxide, which the added thickness mostly repeats.", "note": "This is one small glass. Its step scatters from glass to glass by 0.6 to 1.2 V, depending on the layer, so only the mean of many is a prediction. A state's shares are of its weight inside VASP's PAW spheres, and another division would give other shares.", "zero_of_the_shifts": "The blank only adds HfO₂ to HfO₂, which should shift nothing, yet its vacuum step lies 0.41 ± 0.05 V from that of the stack with no layer, for an unknown cause. So the zero of these shifts is unsure by about that much, and those from the blank were mostly more negative than the measured ones.", "threshold_shift_of_all_cells_V": {"mean": -0.702, "standard_error": 0.07, "cells": 125, "mean_from_the_stack_with_no_layer": -0.285}, "r2SCAN": {"vacuum_step_hafnia_less_silica_eV": -0.406, "slab_gap_eV": 1.07, "highest_filled_state_shares": {"O": 0.94, "Si": 0.0, "Hf": 0.06, "Ce": 0.0, "Gd": 0.0}, "lowest_empty_state_shares": {"O": 0.01, "Si": 0.0, "Hf": 0.0, "Ce": 0.99, "Gd": 0.0}, "threshold_shift_V": -0.88, "largest_force_left_eV_per_angstrom": 0.223, "dopants": {"Ce": {"effective_coordination_number": 5.38, "oxygen_bond_angstrom": 2.279, "share_of_its_oxygens_on_Si": 0.38, "share_of_its_oxygens_on_Hf": 0.62}, "Gd": {"effective_coordination_number": 5.8, "oxygen_bond_angstrom": 2.336, "share_of_its_oxygens_on_Si": 0.48, "share_of_its_oxygens_on_Hf": 0.48}}, "Si_O_Si_bridges": 39, "oxygens_on_one_Si": 18, "O_O_bonds": 0}, "structure_from_the_learned_potentials": {"cell_angstrom": [10.5, 10.5, 31.0], "elements": "O O Si Si Si Si O Si O O O Si O O O O O O O O Si Si Si Si O O O O O O O Si O O O O O O Si O Si O O O Si Si Si Si O O Si Si Si O O O Si O O O O O O Si Si Si O O O O O O Hf O O O Hf O Hf O O Hf Hf O Hf O O O O Hf O Hf Hf O O O O O O O O O O O O O O O O Hf O O Hf Hf O Hf O O O O Hf Hf Hf O Hf Hf Hf Hf O O O O O O Hf O O O O Hf Hf O O Hf Ce Ce O O O Ce O O Ce Gd O O O Ce O Gd O Gd O O O Gd O O O Gd O O O O Ce O Gd", "tags": "010000111110011101010010010000100010011011011011111011111011000100110000112111222221222122211122112221212111111212222112121212211211222112112121111111111111111111111111111111111", "positions_angstrom": [[1.488, 1.186, 7.076], [3.821, 1.346, 10.274], [5.208, 3.607, 6.42], [2.001, 6.512, 8.641], [0.108, 1.765, 7.77], [2.524, 10.424, 6.85], [8.941, 2.602, 11.175], [9.08, 5.097, 13.381], [4.105, 3.588, 11.952], [5.053, 10.142, 13.959], [9.361, 2.999, 16.229], [10.142, 4.735, 8.07], [2.964, 9.984, 8.368], [5.602, 1.484, 12.304], [3.268, 8.716, 11.853], [5.364, 9.668, 10.091], [0.076, 7.246, 5.276], [8.84, 8.147, 16.081], [6.92, 10.474, 6.288], [4.726, 6.128, 19.194], [5.449, 0.636, 6.622], [6.545, 5.991, 6.561], [5.21, 6.391, 14.375], [3.738, 6.014, 6.285], [5.057, 3.62, 8.036], [6.768, 3.94, 10.074], [7.717, 6.801, 5.805], [5.443, 2.107, 5.943], [2.614, 6.814, 5.452], [1.752, 9.341, 5.918], [2.287, 9.573, 14.959], [5.653, 4.68, 9.099], [9.348, 0.839, 7.261], [1.266, 7.563, 7.644], [6.912, 4.042, 16.729], [9.539, 5.99, 7.249], [3.376, 6.123, 7.87], [2.115, 7.276, 10.012], [8.322, 3.979, 10.594], [9.103, 8.836, 6.391], [7.251, 7.925, 16.006], [10.457, 1.535, 9.376], [10.342, 3.314, 7.29], [7.561, 10.236, 13.307], [4.209, 5.188, 11.742], [9.23, 7.217, 6.205], [4.107, 1.948, 11.811], [8.31, 4.261, 15.937], [4.644, 5.379, 10.176], [9.155, 4.47, 9.305], [9.373, 1.152, 10.588], [4.172, 0.146, 9.247], [2.238, 7.487, 11.613], [8.557, 4.977, 11.837], [1.689, 4.979, 15.972], [7.36, 8.556, 11.035], [7.103, 9.683, 9.892], [7.96, 9.428, 8.485], [2.908, 1.393, 12.703], [7.858, 0.579, 10.269], [6.523, 4.466, 5.994], [3.907, 4.44, 5.857], [3.986, 0.092, 6.102], [6.255, 0.68, 13.599], [1.427, 7.761, 6.028], [8.323, 10.082, 7.059], [5.31, 5.976, 12.726], [2.842, 6.006, 12.066], [5.176, 6.732, 6.094], [1.083, 5.178, 8.681], [6.45, 5.825, 8.212], [5.37, 0.556, 8.242], [7.431, 1.652, 21.582], [10.111, 9.492, 14.178], [7.458, 4.325, 23.902], [0.376, 1.465, 14.557], [4.484, 9.809, 20.712], [3.583, 7.714, 17.453], [7.459, 8.106, 25.28], [0.464, 6.859, 23.699], [3.959, 4.331, 23.911], [5.709, 5.441, 24.185], [3.957, 8.109, 25.286], [8.677, 0.548, 17.334], [5.709, 0.197, 24.193], [0.459, 4.33, 23.911], [9.208, 1.56, 25.673], [3.043, 8.415, 20.491], [2.208, 1.565, 25.681], [3.958, 2.861, 25.304], [5.709, 1.562, 25.671], [0.597, 5.122, 20.885], [7.549, 6.58, 21.616], [10.47, 0.693, 19.776], [2.209, 9.257, 25.717], [2.209, 4.009, 25.724], [5.686, 5.673, 22.048], [7.86, 8.732, 18.796], [9.205, 4.005, 25.722], [0.462, 9.584, 23.901], [3.951, 1.612, 23.718], [5.574, 0.397, 22.056], [2.207, 6.814, 25.664], [7.422, 0.323, 20.083], [7.457, 1.607, 23.716], [0.004, 8.331, 19.515], [2.222, 5.65, 22.091], [8.463, 8.262, 21.52], [4.191, 7.636, 14.375], [3.888, 6.376, 21.132], [3.8, 1.222, 19.81], [3.947, 6.86, 23.7], [9.082, 9.573, 20.256], [0.461, 8.107, 25.286], [5.711, 9.253, 25.712], [2.209, 0.203, 24.198], [7.459, 9.58, 23.894], [9.225, 0.327, 22.08], [3.907, 4.291, 20.577], [3.957, 9.584, 23.901], [6.792, 0.367, 18.099], [0.458, 2.86, 25.305], [0.989, 3.145, 15.646], [9.21, 6.81, 25.653], [0.422, 1.484, 21.568], [9.209, 5.441, 24.185], [2.208, 5.447, 24.19], [1.853, 8.333, 18.725], [4.968, 1.051, 17.12], [5.712, 4.007, 25.723], [0.88, 7.277, 17.281], [2.221, 0.641, 22.015], [5.707, 6.813, 25.651], [0.46, 1.612, 23.718], [7.459, 2.858, 25.301], [1.275, 3.232, 21.052], [9.297, 5.537, 21.939], [9.207, 9.25, 25.711], [1.976, 6.188, 19.592], [6.022, 7.654, 18.877], [9.21, 0.197, 24.194], [6.034, 2.948, 21.146], [7.457, 6.854, 23.697], [3.024, 1.589, 17.905], [5.112, 3.043, 15.851], [4.025, 9.325, 16.027], [6.642, 7.222, 14.604], [2.947, 2.308, 15.82], [6.496, 9.365, 16.336], [9.512, 2.589, 18.707], [5.278, 9.588, 18.883], [9.206, 6.71, 13.562], [3.782, 2.569, 21.609], [5.927, 4.162, 19.284], [9.066, 2.67, 20.947], [2.453, 10.152, 17.859], [9.19, 5.54, 16.4], [1.456, 10.403, 13.248], [1.166, 2.527, 17.654], [0.268, 6.651, 15.239], [0.869, 7.951, 12.313], [5.303, 8.588, 12.426], [10.117, 0.114, 11.575], [4.752, 5.149, 15.255], [10.482, 4.536, 14.01], [9.217, 6.882, 18.177], [10.042, 4.779, 19.171], [7.248, 2.352, 18.628], [7.925, 4.416, 14.346], [2.948, 5.562, 17.677], [5.569, 8.009, 20.943], [6.706, 1.671, 14.795], [6.773, 6.889, 17.162], [4.203, 3.585, 17.844], [8.986, 0.463, 15.241], [7.368, 6.11, 19.639], [9.161, 8.612, 12.422]]}, "structure_after_r2SCAN": {"cell_angstrom": [10.5, 10.5, 31.0], "elements": "O O Si Si Si Si O Si O O O Si O O O O O O O O Si Si Si Si O O O O O O O Si O O O O O O Si O Si O O O Si Si Si Si O O Si Si Si O O O Si O O O O O O Si Si Si O O O O O O Hf O O O Hf O Hf O O Hf Hf O Hf O O O O Hf O Hf Hf O O O O O O O O O O O O O O O O Hf O O Hf Hf O Hf O O O O Hf Hf Hf O Hf Hf Hf Hf O O O O O O Hf O O O O Hf Hf O O Hf Ce Ce O O O Ce O O Ce Gd O O O Ce O Gd O Gd O O O Gd O O O Gd O O O O Ce O Gd", "tags": "010000111110011101010010010000100010011011011011111011111011000100110000112111222221222122211122112221212111111212222112121212211211222112112121111111111111111111111111111111111", "positions_angstrom": [[1.488, 1.186, 7.076], [3.758, 1.346, 10.243], [5.208, 3.607, 6.42], [2.001, 6.512, 8.641], [0.108, 1.765, 7.77], [2.524, 10.424, 6.85], [8.903, 2.591, 11.172], [9.126, 5.043, 13.287], [3.918, 3.599, 11.848], [4.673, 10.163, 13.959], [9.304, 3.068, 16.099], [10.142, 4.735, 8.07], [2.964, 9.984, 8.368], [5.363, 1.528, 12.384], [3.237, 8.731, 11.873], [5.337, 9.68, 10.094], [0.076, 7.246, 5.276], [8.615, 8.336, 15.925], [6.92, 10.474, 6.288], [4.295, 6.13, 19.104], [5.449, 0.636, 6.622], [6.545, 5.991, 6.561], [5.23, 6.299, 14.244], [3.738, 6.014, 6.285], [5.057, 3.62, 8.036], [6.738, 3.937, 10.089], [7.717, 6.801, 5.805], [5.443, 2.107, 5.943], [2.614, 6.814, 5.452], [1.752, 9.341, 5.918], [1.922, 9.042, 14.84], [5.653, 4.68, 9.099], [9.348, 0.839, 7.261], [1.266, 7.563, 7.644], [7.011, 4.148, 16.732], [9.539, 5.99, 7.249], [3.376, 6.123, 7.87], [2.149, 7.311, 9.982], [8.302, 3.965, 10.563], [9.103, 8.836, 6.391], [7.051, 8.026, 15.759], [10.431, 1.536, 9.376], [10.342, 3.314, 7.29], [7.151, 10.11, 13.224], [4.112, 5.182, 11.662], [9.23, 7.217, 6.205], [3.91, 1.966, 11.779], [8.304, 4.361, 15.794], [4.588, 5.378, 10.113], [9.12, 4.433, 9.262], [9.344, 1.141, 10.583], [4.172, 0.146, 9.247], [2.221, 7.514, 11.582], [8.593, 5.026, 11.742], [1.614, 4.994, 15.828], [7.305, 8.476, 10.935], [7.07, 9.673, 9.868], [7.96, 9.428, 8.485], [2.639, 1.434, 12.592], [7.827, 0.558, 10.277], [6.523, 4.466, 5.994], [3.907, 4.44, 5.857], [3.986, 0.092, 6.102], [5.95, 0.642, 13.643], [1.427, 7.761, 6.028], [8.323, 10.082, 7.059], [5.246, 5.97, 12.587], [2.759, 6.01, 12.032], [5.176, 6.732, 6.094], [1.083, 5.178, 8.681], [6.45, 5.825, 8.212], [5.37, 0.556, 8.242], [6.84, 1.592, 21.387], [9.887, 9.47, 14.009], [6.868, 4.364, 23.678], [0.224, 1.303, 14.626], [4.354, 9.793, 20.361], [3.216, 7.588, 17.328], [6.868, 8.145, 25.057], [-0.127, 6.898, 23.476], [3.368, 4.37, 23.688], [5.119, 5.481, 23.961], [3.366, 8.148, 25.063], [8.354, 0.644, 17.229], [5.118, 0.237, 23.97], [-0.132, 4.369, 23.687], [8.618, 1.599, 25.45], [2.858, 8.447, 20.315], [1.617, 1.604, 25.457], [3.368, 2.9, 25.081], [5.118, 1.601, 25.448], [-0.002, 5.212, 20.803], [7.019, 6.765, 21.407], [9.898, 0.853, 19.562], [1.618, 9.296, 25.494], [1.618, 4.049, 25.5], [5.135, 5.728, 21.792], [7.494, 8.749, 18.55], [8.614, 4.044, 25.499], [-0.129, 9.623, 23.678], [3.36, 1.651, 23.494], [5.044, 0.405, 21.875], [1.616, 6.854, 25.441], [6.742, 0.236, 19.892], [6.866, 1.646, 23.492], [-0.324, 8.563, 19.264], [1.675, 5.606, 21.918], [8.247, 8.251, 21.266], [4.151, 7.48, 14.419], [3.299, 6.372, 20.998], [3.465, 1.133, 19.599], [3.356, 6.899, 23.477], [8.626, 9.624, 19.99], [-0.13, 8.146, 25.062], [5.12, 9.292, 25.489], [1.618, 0.242, 23.975], [6.868, 9.619, 23.671], [8.62, 0.407, 21.84], [3.267, 4.28, 20.309], [3.366, 9.623, 23.678], [6.401, 0.285, 17.836], [-0.132, 2.899, 25.082], [0.881, 3.16, 15.479], [8.619, 6.849, 25.429], [-0.196, 1.591, 21.383], [8.618, 5.48, 23.961], [1.618, 5.486, 23.966], [1.541, 8.367, 18.591], [4.631, 0.945, 16.902], [5.121, 4.046, 25.5], [0.605, 7.274, 17.196], [1.577, 0.781, 21.783], [5.116, 6.852, 25.428], [-0.13, 1.651, 23.495], [6.868, 2.897, 25.078], [0.597, 3.321, 20.868], [8.702, 5.552, 21.759], [8.617, 9.29, 25.487], [1.493, 6.353, 19.577], [5.656, 7.523, 18.61], [8.62, 0.236, 23.97], [5.413, 2.911, 21.114], [6.866, 6.893, 23.474], [2.728, 1.562, 17.663], [5.154, 3.023, 16.002], [3.734, 9.171, 15.952], [6.613, 7.282, 14.312], [2.732, 2.249, 15.675], [6.286, 9.453, 16.042], [9.02, 2.683, 18.464], [4.907, 9.43, 18.442], [9.306, 6.641, 13.522], [3.178, 2.485, 21.355], [5.522, 4.185, 19.354], [8.337, 2.724, 20.604], [2.118, 10.126, 17.616], [9.168, 5.669, 16.15], [1.335, 10.357, 13.253], [1.016, 2.7, 17.565], [0.462, 6.785, 15.076], [0.818, 7.955, 12.218], [5.33, 8.585, 12.417], [10.082, 0.088, 11.561], [4.948, 4.958, 15.032], [10.486, 4.339, 13.826], [8.959, 6.94, 17.967], [9.644, 4.882, 19.007], [6.572, 2.282, 18.304], [7.903, 4.418, 14.206], [2.454, 5.347, 17.819], [5.49, 8.119, 20.643], [6.545, 1.598, 14.812], [6.467, 6.97, 16.846], [3.957, 3.535, 17.754], [8.778, 0.31, 15.174], [6.957, 6.109, 19.458], [9.117, 8.444, 12.271]]}, "run_times": ["melt and quench of 2 cells with the learned potential PET-MAD, 64 runs (177 atoms): 2,506 to 5,642 s each on 4 vCPUs (AMD EPYC, Intel Xeon).", "r²SCAN relaxation in VASP, 128 runs (177 atoms): 2,319 to 20,330 s each on 16 vCPUs (AMD EPYC, Intel Xeon).", "HSE06 single point in VASP, 4 runs (177 atoms): 1,984 to 5,320 s each on 16 vCPUs (AMD EPYC)."]}